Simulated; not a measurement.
{"formula": "C6H3ClN2O4", "space_group": "P2_12_12_1", "property": "Bader charges", "method": {"name": "r²SCAN+rVV10, with Bader's analysis of the density", "program": "our DFT code", "known_error": "In our tests on over 100 crystals, our DFT code's and VASP's mean charges of an element differed by 0.01 e in the median, and by about 0.3 e at most, in perchlorates, where our DFT code's match a calculation with all the electrons."}, "notes": ["Sites are numbered by element in the order of the structure's list, and are given only where an element's atoms differ by 0.05 e or more.", "A Bader charge is not an oxidation state: in a salt it's usually smaller, and in an alloy it also counts how the atoms share the space.", "Our own script averages the atoms' charges, and gives any maximum of the density on a bond between two like atoms of a non-metal or metalloid to those atoms.", "The remaining notes are on the crystal's structure and ground state.", "In a crystal of molecules, the gap in r²SCAN+rVV10 was typically 35 to 45% narrower than by G₀W₀ in our tests."], "structure": {"cell": {"a": 5.475, "b": 11.609, "c": 11.632}, "sites": [["C", "4a", 0.0799, 0.0818, 0.3864], ["C", "4a", 0.088, 0.36, 0.1632], ["C", "4a", 0.1077, 0.9051, 0.2759], ["C", "4a", 0.1123, 0.5349, 0.0528], ["C", "4a", 0.1893, 0.0155, 0.3012], ["C", "4a", 0.197, 0.4244, 0.0771], ["H", "4a", 0.1411, 0.1687, 0.4039], ["H", "4a", 0.1522, 0.2732, 0.1786], ["H", "4a", 0.1985, 0.8549, 0.2103], ["O", "4a", 0.0211, 0.1989, 0.944], ["O", "4a", 0.0402, 0.3839, 0.477], ["O", "4a", 0.1098, 0.6702, 0.9083], ["O", "4a", 0.108, 0.6072, 0.4052], ["N", "4a", 0.1148, 0.6306, 0.5078], ["N", "4a", 0.2369, 0.6116, 0.972], ["Cl", "4a", 0.069, 0.9272, 0.7261]], "relaxed_in": "r²SCAN+rVV10", "starting_structure": "a measured one from the Crystallography Open Database"}, "values": {"mean_charges_e": {"C": 0.14, "H": 0.14, "O": -0.47, "N": 0.39, "Cl": -0.18}, "charges_of_unlike_sites_e": {"C1": 0.08, "C2": 0.06, "C3": 0.07, "C4": 0.27, "C5": 0.09, "C6": 0.29}, "mean_basin_volumes_Å3": {"C": 9.9, "H": 5.6, "O": 15.8, "N": 6.8, "Cl": 28.7}}, "ground_state": {"method": "r²SCAN+rVV10", "program": "our DFT code", "energy_above_hull_meV_per_atom": 638, "magnetic_order": "none"}, "run_times": {"this_property": ["Our DFT code, r²SCAN+rVV10 single point with Bader charges (64 atoms, 72 k-points): 38 s on 16 vCPUs (AMD EPYC)."]}}